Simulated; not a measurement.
{"formula": "Pt8Ga2Sn", "space_group": "C2/m", "property": "Mössbauer parameters", "of": {"nucleus": "119Sn"}, "method": {"name": "r²SCAN", "program": "dft", "known_error": "In our tests its isomer shifts missed 27 measured ones by 0.12 mm/s on average, and its splittings were typically a quarter off, and too large for tin(II)."}, "notes": ["The parameters are for atoms at rest. Velocities are for the γ ray of 23.87 keV. The splitting has the sign of eQVzz, for the excited level's tabulated quadrupole moment Q of −132 mb (Stone, IAEA, INDC(NDS)-0833, 2021).", "The isomer shift is against CaSnO₃ or SnO₂, from the density at the nucleus by a straight line that is fitted to the measured shifts of 27 sites. How well it ranks similar crystals hasn't been tested.", "Spin–orbit coupling is left out, which can move the gradients at and beside Pt and Sn. In our tests it moved some heavy elements' by next to nothing, and Bi's in Bi₂Se₃ by over half."], "structure": {"cell": {"a": 14.274, "b": 3.955, "c": 6.397, "beta": 106.72}, "sites": [["Pt", "4i", 0.0957, 0, 0.4794], ["Pt", "4i", 0.1759, 0, 0.9398], ["Pt", "4i", 0.3327, 0, 0.7403], ["Pt", "4i", 0.4641, 0, 0.2647], ["Ga", "4i", 0.2903, 0, 0.3273], ["Sn", "2a", 0, 0, 0]], "relaxed_in": "r²SCAN", "starting_structure": "a calculated one from the Alexandria database"}, "values": {"sites": {"Sn": {"isomer_shift_mm_per_s": 1.35, "quadrupole_splitting_mm_per_s": 1.28, "Vzz_1e21_V_per_m2": -14.3, "asymmetry": 0.7, "Vzz_axis": "at 21° to its shortest bond (to Pt)"}}}, "ground_state": {"method": "r²SCAN", "program": "dft", "energy_above_hull_meV_per_atom": 84, "magnetic_order": "none"}, "notes_on_the_results": {"notes": ["By Löwdin's projections, Sn's valence shell holds 1.38 s and 2.68 p electrons, of which the p orbital along the axis of Vzz holds 0.95 electrons, and the two across it 0.86 each on average. These counts move charge from anions to cations, so they compare only between sites with like neighbours, and to about 0.03 electron. In our tests an imbalance of under 0.2 electron followed the gradient poorly. In a few test crystals an s electron was worth about +3.6 mm/s of shift, and a p electron −0.4."]}, "run_times": {"this_property": ["r²SCAN single point with electric field gradients, 2 runs (11 atoms): 24 s (560 k-points) and 30 s (1,152 k-points) on 16 vCPUs (Intel Xeon).", "r²SCAN single point (11 atoms, 560 k-points): 32 s on 16 vCPUs (Intel Xeon).", "Together these used 23 vCPU-minutes."]}}